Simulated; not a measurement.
{"formula": "Ag2GeS3", "space_group": "Cmc2_1", "property": "barrier to an ion's migration", "of": {"ion": "Ag", "charge": 1, "mechanism": "vacancy", "path": "the easiest"}, "method": {"name": "r²SCAN in a supercell, on paths from nudged elastic bands in the learned potential PET-MAD", "program": "The DFT code, with UPET 0.3.1 and ASE 3.30 for the paths", "known_error": "For vacancies of singly charged cations in eleven crystals in our tests, plain r²SCAN missed measured barriers by 0.1 eV on average, and at worst by 0.3 eV."}, "notes": ["The barrier is the least energy, above the lowest form of one isolated vacancy, at which the hops that were found join into an endless path. The energy to make the vacancy, its binding to other defects, and zero-point motion are left out.", "The supercell has 48 atoms and repeats every 9.5 Å, with the crystal's lattice held. The vacancy is made by removing Ag⁺, against a uniform background charge, so no polaron goes with it.", "The potential's own figures, the neighbours at the saddle and the size corrections come from structures that the learned potential PET-MAD relaxed and DFT didn't. The potential was trained on r²SCAN, and has no notion of charge.", "Each energy has its own size correction, for the strain between the defect and its periodic copies, which the potential finds in a cell of 288 atoms.", "The search follows a limited number of forms and hops, and can miss a lower path.", "Fixed settings of the search for hops, unless a run says otherwise: BFGS relaxes the defect's forms to 0.015 eV/Å or for 150 steps, whichever comes first. Each hop is first relaxed halfway along, in up to 5 of the roomiest ways past the atoms in between. Only hops that may bear on a barrier, and a few more, get a band, by one of those ways. Another way gets one only if its middle lies below that band's top, so a lower way can be missed. A band starts with 5 to 9 images between its ends, and has springs of 1 eV/Å² and the improved tangent. FIRE moves it to 0.3 eV/Å or for 25 steps, and then, with its top image climbing and looser limits for the others, to 0.04 eV/Å or for 80 steps. A band that passes a resting place is split there. A top image that hasn't settled is then moved on its own, by BFGS. A hop is given up if its ends relax to other places, if over 0.12 eV/Å is left on its top image, or if an atom jumps over 2.2 Å between images. In a larger cell BFGS relaxes each form and saddle to 0.01 eV/Å or for 110 steps, with a saddle kept from moving along its band. Any band still running 120 minutes into the search is stopped, and so is any relaxation at 180 minutes.", "Fixed settings of DFT's correction of a hop: it takes up to 10 quasi-Newton steps, which start from the potential's force constants and move no atom over 0.2 Å. They end once the next is predicted to change the energy by under 0.02 eV, or 0.06 after the last that is allowed, and that change is added. A saddle whose first forces reach 0.15 eV/Å (rms) is also tested by a step off it, if any step is left.", "The remaining notes are on the crystal's structure and ground state.", "r²SCAN puts Cu's and Ag's filled d levels too high, so such a compound's gap is typically 0.6 to 1.1 eV too narrow, and can close."], "caution": "Some of these results are doubtful; see the notes after them.", "structure": {"cell": {"a": 11.814, "b": 7.04, "c": 6.451}, "sites": [["Ag", "8b", 0.1549, 0.1475, 0], ["Ge", "4a", 0, 0.3407, 0.4713], ["S", "4a", 0, 0.3592, 0.8348], ["S", "8b", 0.1565, 0.1956, 0.3889]], "relaxed_in": "r²SCAN", "starting_structure": "a calculated one from the Materials Project"}, "values": {"barrier_eV": 0.3, "path_crosses_the_crystal": "along c", "hops_calculated_in_DFT": [{"between": "two Ag sites", "length_Å": 3.84, "direction": "in the bc plane", "saddle_above_the_lowest_form_eV": 0.3}], "neighbours_of_the_moving_ion": {"at_the_limiting_saddle": "3 S at 2.37 to 2.76 Å, 1 more S at 3.00 Å and 2 Ge at 3.40 to 3.90 Å", "nearest_other_atom_there": "Ag at 3.16 Å", "nearest_S_there_had_they_not_moved": "2.13 to 2.78 Å", "nearest_S_when_it_is_on_its_lattice_site": "4 at 2.52 to 2.59 Å"}, "size_correction_in_the_barrier_eV": -0.06, "by_the_learned_potential_alone": {"barrier_eV": 0.29, "energies_along_the_limiting_hop_without_size_correction_eV": [0.0, 0.06, 0.13, 0.23, 0.35, 0.3, 0.2, 0.08, 0.0], "limiting_hop_bows_by_Å": 0.6}}, "ground_state": {"method": "r²SCAN", "program": "dft", "energy_above_hull_meV_per_atom": 5, "magnetic_order": "none"}, "notes_on_the_results": {"notes": ["For the vacancy and the saddle, DFT's energy is that of a structure which the potential relaxed and DFT didn't, since DFT's forces on it were already small.", "On the potential's vacancy and saddle, r²SCAN found forces of 0.05 eV/Å (rms), for which the change from relaxing, under 0.02 eV, was only estimated.", "Of 6 candidate hops, the potential has a finished band for 5. With no correction for the cell's size, it has the limiting hop's top at 0.35 eV. The lowest hops that this calculation left to the potential are one of 3.66 Å along a, with its top at 0.29 eV; one of 4.19 Å, at 0.48 eV; one of 4.18 Å in the ab plane, at 0.49 eV. Those with no finished band include one of 5.92 Å in the bc plane, whose roughly relaxed middle lies at 1.15 eV.", "Joining hops into one network in all three directions takes 0.39 eV, by a calculation that rests partly on structures which only the potential relaxed.", "In the supercell the potential has 0.35 eV for the saddle that limits its own easiest path, and on the same structures, with no atom moved, a second potential, PET-OMat, has 0.38 eV.", "The remaining notes are on the crystal's structure and ground state.", "The crystal lies 5 meV per atom above another structure of this formula, one from our own calculations in space group Cc."]}, "run_times": {"this_property": ["The learned potential PET-MAD, relaxations and nudged elastic bands for a vacancy's hops, then single points of the smaller cell in PET-OMat (47 atoms, at least 5 paths, minima and saddles relaxed again with 287 atoms): 3.6 min on 16 vCPUs (AMD EPYC).", "The learned potential PET-MAD, finite-difference Hessian to precondition DFT's steps, 2 runs (47 atoms): 32 to 34 s each on 4 vCPUs (AMD EPYC).", "r²SCAN single point, 2 runs (47 atoms, 4 k-points, charged cell): 32 s each on 4 vCPUs (AMD EPYC).", "Together these used 66 vCPU-minutes."]}}